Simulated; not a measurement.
{"material": "amorphous La₄₂Sc₂₉Al₁₆Hf₁₃ oxynitride with 12% N", "family": "amorphous high-κ oxides", "design": {"base": "La", "second": "Hf", "second_percent": 13, "third": "Sc", "third_percent": 29, "fourth": "Al", "fourth_percent": 16, "nitrogen": 12}, "nominal_atomic_percent": {"Al": 6.46, "Hf": 5.25, "La": 16.96, "N": 7.15, "O": 52.46, "Sc": 11.71}, "method": "One cell of this glass, which learned potentials quenched from the melt and DFT then relaxed. One cell's values scatter about the glass's. Springs kept the hot anions from pairing. So fast a quench leaves more disorder than a real glass has, and the composition may really crystallise or unmix. VASP then calculated the cells in r²SCAN+rVV10 at one k-point, without spin. A cell counts as relaxed if no force is over 0.15 eV/Å. A learned potential proposes how the ions follow a strain or a field, and directions in which it slides are pinned. That can leave one cell's modulus a fifth too high. The moduli are Voigt's averages, an upper bound. Neighbours are counted within 1.32 times the cation's usual distance to its three nearest anions, and their means are over the cations. The mean bond length averages each kind of bond's median. The formation energy is from the elements' crystals and molecules, whose runs had their own cutoff and k-meshes, with no correction. The electrons' responses are plain r²SCAN's. The spectrum is of independent electrons on a finer mesh, with the empty bands raised by HSE06's shift. Tauc's line is fitted where α is 30,000 to 200,000 per cm, and no gap is given where it ends well below the cells' lowest transitions. The index is at 633 nm, from ε∞ in a finite field, with that spectrum's dispersion.", "check_against_measurements": {"summary": "Against measurements on dense films and bulk glasses of oxides and oxynitrides, this method's mean error, and its root-mean-square error in a change, were: density 1% low and 5% (45 cases); Young's modulus 18% low and 21% (29 cases); index 1% high and 3% (34 cases); dielectric constant κ 3% low and 37% (76 cases); Tauc gap 13% low and 23% (31 cases, and 1 with no value). Over amorphous materials of all sorts, they were 1% high and 2% for 50 bond lengths, and 1% high and 13% for 53 coordination numbers. No formation energy or thermal conductivity was compared.", "properties": {"density": {"bar": "met", "least_change_taken_as_resolved": "12%"}, "Young's modulus": {"bar": "missed, with an error in a change of 21% (23% among films), against a bar of 11% and 64% for predicting no change", "least_change_taken_as_resolved": "26%"}, "refractive index": {"bar": "missed, with an error in a change of 4.1% among films, against a bar of 3.5% and 19% for predicting no change", "least_change_taken_as_resolved": "7%"}, "dielectric constant κ": {"bar": "missed, with an error in a change of 37% (45% among films), against a bar of 15% and 90% for predicting no change", "least_change_taken_as_resolved": "57%"}, "Tauc gap": {"bar": "missed, with an error in a change of 23%, against a bar of 9% and 39% for predicting no change", "least_change_taken_as_resolved": "26%"}, "mean bond length": {"bar": "missed, with an error in a change of 2.7% among films, against a bar of 2% and 22% for predicting no change", "least_change_taken_as_resolved": "4%"}, "mean coordination number": {"bar": "missed, with an error in a change of 13% (15% among films), against a bar of 10% and 69% for predicting no change", "least_change_taken_as_resolved": "17%"}}}, "known_limit": "In the comparison with measurements, five of nine films with much La or Zr had a calculated κ of 1.6 to 1.8 times the measured one, though two of LaLuO₃ had a third too little. So a rise in κ that comes from adding either may not be real.", "atoms_in_the_cell": {"Al": 6, "Hf": 5, "La": 17, "N": 7, "O": 52, "Sc": 12}, "density_g_per_cm3": 5.718, "youngs_modulus_gpa": 106.469, "mean_coordination": 5.825, "mean_bond_length_angstrom": 2.271, "formation_energy_ev_per_atom": -3.396, "static_dielectric_constant": 21.026, "refractive_index": 2.12, "tauc_gap_ev": 3.985, "bulk_modulus_gpa": 87.51, "shear_modulus_gpa": 41.037, "electronic_dielectric_constant": 4.311, "hse06_gap_between_levels_at_gamma_ev": 3.65, "failures": [], "structure_from_the_learned_potential": {"cubic_cell_side_angstrom": 11.225, "positions_angstrom": {"Al": [[6.992, 8.974, 4.807], [5.868, 4.841, 6.468], [6.7, 0.505, 4.239], [3.801, 10.593, 10.367], [2.103, 8.042, 9.537], [9.808, 4.287, 1.375]], "Hf": [[9.596, 4.371, 6.339], [4.972, 4.218, 9.892], [7.902, 3.029, 8.633], [6.345, 7.465, 2.524], [0.965, 2.106, 6.073]], "La": [[7.388, 9.814, 10.274], [5.182, 1.62, 7.55], [1.794, 1.873, 1.666], [4.087, 9.933, 2.265], [9.876, 6.672, 3.847], [0.537, 7.88, 6.691], [3.497, 6.864, 4.096], [7.25, 4.117, 3.754], [4.773, 8.334, 7.411], [1.555, 5.341, 0.337], [6.406, 1.649, 1.024], [9.464, 0.194, 7.518], [4.031, 1.979, 4.291], [2.476, 5.209, 7.554], [9.961, 1.918, 3.417], [8.212, 7.102, 7.673], [9.11, 9.733, 2.176]], "N": [[3.6, 3.373, 0.034], [8.917, 4.825, 8.327], [5.416, 8.624, 3.922], [0.254, 3.584, 1.846], [7.455, 8.242, 0.925], [2.357, 8.732, 3.268], [9.997, 4.179, 4.291]], "O": [[10.898, 0.46, 1.594], [3.835, 5.954, 9.663], [0.255, 3.809, 6.99], [10.896, 9.061, 0.533], [5.637, 5.706, 3.176], [4.694, 6.16, 6.512], [10.092, 5.211, 11.103], [0.448, 6.36, 2.363], [8.754, 2.534, 6.775], [8.826, 2.785, 1.275], [6.157, 4.134, 8.065], [3.447, 0.503, 9.04], [3.776, 8.924, 9.731], [9.965, 6.458, 6.177], [1.729, 2.895, 4.344], [1.237, 9.664, 9.259], [5.348, 3.158, 2.517], [10.885, 8.987, 3.51], [3.707, 3.348, 8.433], [2.612, 7.568, 7.804], [7.99, 7.893, 3.776], [7.488, 5.222, 5.837], [2.512, 0.335, 3.338], [7.39, 0.876, 8.418], [5.373, 10.846, 11.099], [6.181, 7.888, 9.164], [9.56, 2.552, 9.671], [1.766, 9.828, 6.149], [6.912, 8.694, 6.513], [7.669, 1.861, 3.72], [9.89, 9.005, 7.699], [5.263, 3.473, 5.573], [9.912, 10.793, 9.921], [8.811, 7.652, 9.894], [0.867, 1.514, 10.72], [2.85, 5.022, 2.562], [2.007, 7.599, 0.078], [11.121, 0.727, 5.103], [8.164, 0.138, 0.708], [4.595, 7.526, 1.432], [6.473, 2.832, 10.187], [5.509, 0.45, 2.922], [7.867, 10.453, 4.362], [6.018, 5.522, 0.02], [5.604, 0.61, 5.605], [0.47, 1.001, 7.774], [8.572, 5.527, 1.995], [2.601, 10.807, 0.43], [2.787, 1.367, 6.457], [1.343, 4.178, 9.503], [1.62, 5.99, 5.287], [0.502, 7.095, 9.069]], "Sc": [[0.969, 4.605, 3.59], [4.907, 7.319, 10.687], [2.41, 2.482, 9.754], [0.671, 10.727, 10.993], [10.537, 4.3, 9.37], [8.123, 6.427, 0.115], [1.275, 10.209, 4.216], [10.494, 8.625, 9.668], [9.746, 1.325, 0.032], [1.003, 8.186, 1.856], [4.597, 4.732, 1.687], [1.961, 11.005, 7.746]]}}, "structure_relaxed_by_dft": {"cubic_cell_side_angstrom": 11.236, "positions_angstrom": {"Al": [[7.006, 8.983, 4.798], [5.866, 4.83, 6.474], [6.712, 0.51, 4.24], [3.828, 10.599, 10.386], [2.135, 8.065, 9.531], [9.812, 4.28, 1.36]], "Hf": [[9.565, 4.37, 6.343], [4.951, 4.227, 9.89], [7.877, 3.019, 8.66], [6.36, 7.478, 2.491], [0.976, 2.115, 6.127]], "La": [[7.432, 9.824, 10.291], [5.178, 1.612, 7.557], [1.809, 1.906, 1.655], [4.087, 9.947, 2.287], [9.867, 6.661, 3.835], [0.539, 7.902, 6.67], [3.524, 6.859, 4.124], [7.229, 4.119, 3.747], [4.818, 8.335, 7.401], [1.52, 5.366, 0.306], [6.427, 1.629, 1.026], [9.518, 0.229, 7.6], [4.022, 1.967, 4.308], [2.464, 5.251, 7.595], [9.981, 1.922, 3.435], [8.247, 7.125, 7.689], [9.14, 9.759, 2.202]], "N": [[3.56, 3.392, 0.018], [8.896, 4.82, 8.355], [5.432, 8.623, 3.917], [0.24, 3.59, 1.877], [7.527, 8.23, 0.916], [2.362, 8.727, 3.317], [9.957, 4.177, 4.298]], "O": [[10.913, 0.454, 1.611], [3.798, 5.971, 9.668], [0.213, 3.808, 7.019], [10.913, 9.075, 0.548], [5.617, 5.721, 3.114], [4.686, 6.146, 6.515], [10.131, 5.179, 11.095], [0.437, 6.37, 2.366], [8.704, 2.543, 6.796], [8.836, 2.784, 1.256], [6.145, 4.127, 8.07], [3.483, 0.492, 9.054], [3.796, 8.939, 9.731], [9.97, 6.448, 6.172], [1.724, 2.915, 4.394], [1.255, 9.682, 9.284], [5.32, 3.139, 2.508], [10.912, 8.998, 3.52], [3.691, 3.357, 8.427], [2.633, 7.636, 7.771], [7.998, 7.908, 3.761], [7.484, 5.223, 5.841], [2.493, 0.346, 3.333], [7.38, 0.846, 8.459], [5.399, 10.83, 11.127], [6.215, 7.877, 9.171], [9.563, 2.499, 9.646], [1.677, 9.876, 6.16], [6.944, 8.699, 6.506], [7.673, 1.865, 3.694], [9.921, 9.026, 7.725], [5.284, 3.47, 5.552], [9.945, 10.796, 9.941], [8.865, 7.652, 9.898], [0.84, 1.524, 10.746], [2.837, 5.014, 2.563], [2.016, 7.623, 0.075], [11.083, 0.78, 5.184], [8.198, 0.136, 0.712], [4.637, 7.658, 1.392], [6.438, 2.833, 10.208], [5.508, 0.456, 2.934], [7.875, 10.464, 4.347], [5.982, 5.535, 0.014], [5.61, 0.607, 5.609], [0.538, 1.049, 7.862], [8.577, 5.518, 1.975], [2.613, 10.815, 0.421], [2.806, 1.349, 6.469], [1.333, 4.168, 9.499], [1.62, 5.985, 5.293], [0.558, 7.096, 9.061]], "Sc": [[0.99, 4.619, 3.61], [4.909, 7.334, 10.674], [2.386, 2.473, 9.732], [0.681, 10.742, 11.02], [10.544, 4.242, 9.349], [8.151, 6.424, 0.084], [1.267, 10.23, 4.213], [10.547, 8.628, 9.685], [9.776, 1.331, 0.045], [1.014, 8.19, 1.869], [4.569, 4.692, 1.668], [1.988, 11.011, 7.763]]}}, "run_times": ["melt and quench on the learned potential PET-MAD-S 1.6 (with VASP's single points, to correct its pressure), 6 runs (97 to 99 atoms): 3,823 to 11,311 s each on 4 vCPUs (AMD EPYC, Intel Xeon).", "r²SCAN+rVV10 relaxation in VASP, 6 runs (97 to 99 atoms): 621 to 2,097 s each on 16 vCPUs (AMD EPYC, Intel Xeon).", "r²SCAN response to a field in VASP, 4 runs (97 to 99 atoms): 3,315 to 4,180 s each on 16 vCPUs (AMD EPYC).", "r²SCAN+rVV10 force constants in VASP, 4 runs (97 to 99 atoms): 932 to 1,334 s each on 16 vCPUs (AMD EPYC).", "r²SCAN+rVV10 elastic constants in VASP, 6 runs (97 to 99 atoms): 947 to 3,974 s each on 16 vCPUs (AMD EPYC, Intel Xeon).", "HSE06 levels in VASP, 4 runs (97 to 99 atoms): 281 to 511 s each on 16 vCPUs (AMD EPYC, Intel Xeon).", "r²SCAN optical spectrum in VASP, 4 runs (97 to 99 atoms): 936 to 1,893 s each on 16 vCPUs (AMD EPYC, Intel Xeon)."]}